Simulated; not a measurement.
{"formula": "Pt(NO3)2", "space_group": "P2_1/c", "property": "spin–orbit splittings at the band edges", "method": {"name": "r²SCAN with spin–orbit coupling", "program": "dft", "known_error": "In our tests on 11 semiconductors with no atom heavier than tellurium, r²SCAN's split-off energies were typically 5% under the measured ones (in Carrier and Wei, arXiv:cond-mat/0403409), while its gaps are usually too narrow, and its spin splittings have had only one test against measurement (Sakano et al., arXiv:1205.3005)."}, "notes": ["The bands, and so the gap, were made self-consistent with spin–orbit coupling, with no atom moved.", "The crystal has an inversion, which with time reversal keeps every level twofold, so no band's spins are split.", "Coordinates of k are in the reciprocal axes of the conventional cell.", "The remaining notes are on the crystal's structure and ground state.", "In our tests on compounds of Rh, Ir, Pd, Pt or Au with oxygen or a halogen, the gap in r²SCAN+rVV10 was typically 30 to 50% narrower than HSE06's, which may itself be too wide.", "With spin–orbit coupling a gap in r²SCAN+rVV10 is usually too narrow, so it needn't be nearer the real one than the gap without."], "caution": "The crystal's structure or ground state is in some doubt; see the notes after the results.", "values": {"r²SCAN_gap_without_the_coupling_eV": 2.37, "r²SCAN_gap_with_the_coupling_eV": 2.21, "valence_top_at": "zone-boundary point k = (0.5, 0, 0)", "conduction_bottom_at": "zone-boundary point k = (0.5, 0, 0)", "valence_spin_splitting_meV": 0, "valence_spin_splitting_coefficient_α_eV_Å": 0, "conduction_spin_splitting_meV": 0, "conduction_spin_splitting_coefficient_α_eV_Å": 0}, "structure": {"cell": {"a": 4.717, "b": 5.834, "c": 8.16, "beta": 107.43}, "sites": [["Pt", "2a", 0, 0, 0], ["N", "4e", 0.2938, 0.183, 0.3277], ["O", "4e", 0.038, 0.1906, 0.2107], ["O", "4e", 0.3242, 0.1911, 0.9606], ["O", "4e", 0.4989, 0.0682, 0.3169]], "relaxed_in": "r²SCAN+rVV10", "starting_structure": "a guess, made by putting other elements into another crystal's structure, and relaxing or resizing it with learned potentials"}, "ground_state": {"method": "r²SCAN+rVV10", "program": "dft", "energy_above_hull_meV_per_atom": 80, "magnetic_order": "none"}, "notes_on_the_results": {"notes": ["Without the coupling, neither edge is a threefold level that lies clear of the other bands, so no split-off energy is given.", "The remaining notes are on the crystal's structure and ground state.", "Learned potentials relaxed some other structures of this formula and put them higher, and DFT didn't calculate them, so one may still be lower."]}, "run_times": {"this_property": ["r²SCAN single point (18 atoms, 54 k-points): 8 s on 4 vCPUs (AMD EPYC).", "r²SCAN single point (18 atoms, 200 k-points): 10 s on 16 vCPUs (AMD EPYC).", "r²SCAN single point with band energies (18 atoms, 54 k-points, bands at 101 k-points): 9 s on 16 vCPUs (AMD EPYC).", "r²SCAN single point with band energies (18 atoms, 54 k-points, bands at 5 k-points): 9 s on 4 vCPUs (AMD EPYC).", "r²SCAN+SOC single point with band energies (18 atoms, 54 k-points, with a search for the band edges over many further k-points): 11 s on 16 vCPUs (AMD EPYC).", "Together these used 9.1 vCPU-minutes."]}}